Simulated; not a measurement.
{"formula": "PuBi", "space_group": "Fm-3m", "property": "orbital make-up of the electronic states", "method": {"name": "r²SCAN+rVV10, with Löwdin's projections of the states", "program": "our DFT code", "known_error": "In our tests on 61 crystals, our DFT code and VASP agreed within 0.05 eV on a centre and 1 point on a share nine times in ten, but another choice of orbitals often changes a share by 10 to 60% of itself, and typically moves a centre by 0.1 eV, or by 0.3 for an early metal's d and 0.7 for a metal's p."}, "notes": ["Our DFT code projects the states on free atoms' orbitals, made orthogonal by Löwdin's method, and our own script averages over energy, so counts and shares are approximate.", "A shell's centre is the mean energy of the middle 80% of its filled states, over all its element's atoms, and its marks are the means around their 10% and 90% points. Its count includes its share of the bonds, so a formally empty shell has one too.", "Energies are from the Fermi level, and states are counted down to −12 eV, or −17 for Pu 6d, Bi 6s and Bi 6p. A shell may have gaps between its marks, so its centre is a mean and needn't be a level. Weight in a distant band can pull a mark far out, and the centre too.", "In reality the 5f states of Pu are much changed by spin–orbit coupling and by correlation, which are left out, so their figures are only a rough guide.", "Densities of states are of both spins, and are converged to about 5%, except beside narrow peaks and in dips. Those at the Fermi level are averaged over about 0.1 eV, so beside a steep edge they take in its tail.", "The rest of the states lies in shells that aren't named, such as most elements' outer s, or in no orbital, as between the atoms. Most metals' empty p shells aren't projected on, so their neighbours' counts and shares take in part of that weight.", "The d shell of Pu is wide enough to take in part of the neighbours' states, so its weight in the filled states and at the Fermi level can be too high.", "These states are calculated without spin–orbit coupling, which would split Bi 6p.", "The remaining notes are on the crystal's structure and ground state.", "A partly filled 5f shell has several states in r²SCAN, and a calculation can end in one that is up to 0.1 eV per atom above the lowest, with another gap and another ranking of the magnetic orders. In our tests, r²SCAN's volumes for metals with moments on plutonium ran from 6% too small to 10% too large.", "The ground state's moments on plutonium are the spins alone, without the orbital moments that spin–orbit coupling brings. The real moments on plutonium, and their order, may be quite different, and in many such metals they vanish.", "DFT can miss strong correlation in the 5f bands of plutonium, so the real states at the Fermi level may be quite different.", "r²SCAN+rVV10 can give a metal moments that are too large, or that the real one lacks, and can choose the wrong order."], "caution": "The crystal's structure or ground state is in some doubt; see the notes after the results.", "structure": {"cell": {"a": 6.451}, "sites": [["Pu", "4a", 0, 0, 0], ["Bi", "4b", 0.5, 0.5, 0.5]], "relaxed_in": "r²SCAN+rVV10", "starting_structure": "a calculated one from the Materials Project"}, "values": {"filled_shells": {"Pu 6d": {"electrons_per_atom": 2.1, "centre_eV": null, "lower_mark_eV": null, "upper_mark_eV": -0.9}, "Pu 5f": {"electrons_per_atom": 5.3, "centre_eV": -1.29, "lower_mark_eV": -2.0, "upper_mark_eV": -0.7}, "Bi 6s": {"electrons_per_atom": 1.5, "centre_eV": -10.53, "lower_mark_eV": -10.9, "upper_mark_eV": -9.9}, "Bi 6p": {"electrons_per_atom": 3.5, "centre_eV": -2.01, "lower_mark_eV": -3.4, "upper_mark_eV": -0.9}}, "states_at_the_fermi_level_per_eV_per_atom": null, "mean_states_per_eV_per_atom_in_ranges_from_the_fermi_level": {"−1.5 to 0 eV": 1.56, "−0.3 to 0 eV": 0.16, "0 to 0.3 eV": 2.76, "0 to 1.5 eV": 0.92}, "shares_at_the_fermi_level_percent": {"Pu 5f": 88, "Pu 6d": 9, "Bi 6p": 3, "the rest": 1}, "states_at_the_fermi_level_per_eV_per_atom_of_its_element": null}, "ground_state": {"method": "r²SCAN+rVV10", "program": "our DFT code", "energy_above_hull_meV_per_atom": 0, "magnetic_order": "antiferromagnetic"}, "notes_on_the_results": {"notes": ["Part of Pu 6d lies far down, among the s bands, which pull its lower mark down to −10.1 eV, and can pull its centre too, which comes out at −2.77 eV, so neither is given as a value.", "No value is given for the states at the Fermi level, since the states vary too steeply with energy there for an average to describe them.", "Within 1.5 eV of the Fermi level the density of states, per eV and atom and averaged over about 0.1 eV, is highest (3.29) at −0.80 eV. It stays above half of that from −1.23 to −0.63 eV. Within 1.5 eV of the Fermi level it is lowest (0.15) at −0.15 eV.", "The remaining notes are on the crystal's structure and ground state.", "In its magnetic order, a distortion strains the crystal by up to 0.3%, which is averaged out in the structure that is given."]}, "run_times": {"this_property": ["Our DFT code, r²SCAN+rVV10 single point with density of states (8 atoms, 6×6×6 k-mesh, 12×12×12 k-mesh for the density of states, spin-polarised): 36 s on 16 vCPUs (AMD EPYC)."]}}